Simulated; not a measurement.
{"series": "Hf in conducting carbides, on a metal's site", "what_changes": "the host", "about": "These values are gathered from the members' own records, and the series may have further members that aren't given here. A pair of members is compared in the methods that have both. The methods disagree on it if two put it in opposite orders, each by more than any stated margin, and it's otherwise too close to tell if one is within that margin. Signs are counted likewise. A percentage is null where the mean size is within the margin. Agreement between methods doesn't show that they're right.", "quantities": [{"quantity": "the solution energy from the guest's element, with the replaced atom going to its own pure element, in eV", "methods_and_checks": [{"for": ["TiC (Ti site)", "Ti₂AlC (Al site)", "Ti₂AlC (Ti site)", "Ti₃SiC₂ (Ti site)", "V₂AlC (Al site)", "V₂AlC (V site)", "ZrC (Zr site)", "NbC (Nb site)", "Mo₂C (Mo site)", "hexagonal MoC (Mo site)", "TaC (Ta site)", "Ta₂AlC (Al site)", "Ta₂AlC (Ta site)", "Ta₂C (Ta site)", "WC (W site)", "W₂C (W site)"], "about": "Calculated in the DFT code at 0 K, at r²SCAN's structures, which began from a learned potential's search. The other methods are single points. These solution energies haven't been checked against measurements."}, {"for": ["VC (V site)"], "about": "The other methods are single points. These solution energies haven't been checked against measurements."}], "members": [{"member": "TiC (Ti site)", "r²SCAN": 0.27, "PBEsol": 0.32, "RPBE": 0.26, "optB86b-vdW": 0.3}, {"member": "Ti₂AlC (Al site)", "r²SCAN": 1.36, "PBEsol": 1.29, "RPBE": 1.34, "optB86b-vdW": 1.32}, {"member": "Ti₂AlC (Ti site)", "r²SCAN": 0.28, "PBEsol": 0.28, "RPBE": 0.26, "optB86b-vdW": 0.27}, {"member": "Ti₃SiC₂ (Ti site)", "r²SCAN": 0.23, "PBEsol": 0.27, "RPBE": 0.23, "optB86b-vdW": 0.26}, {"member": "VC (V site)"}, {"member": "V₂AlC (Al site)", "r²SCAN": 0.92, "PBEsol": 0.95, "RPBE": 0.93, "optB86b-vdW": 0.92}, {"member": "V₂AlC (V site)", "r²SCAN": 0.34, "PBEsol": 0.37, "RPBE": 0.35, "optB86b-vdW": 0.31}, {"member": "ZrC (Zr site)", "r²SCAN": -0.13, "PBEsol": -0.12, "RPBE": -0.09, "optB86b-vdW": -0.1}, {"member": "NbC (Nb site)", "note": "Its own record lists a doubt.", "r²SCAN": -0.96, "PBEsol": -0.82, "RPBE": -0.78, "optB86b-vdW": -0.87}, {"member": "Mo₂C (Mo site)", "r²SCAN": -1.14, "PBEsol": -0.95, "RPBE": -0.91, "optB86b-vdW": -1.0}, {"member": "hexagonal MoC (Mo site)", "r²SCAN": 0.47, "PBEsol": 0.66, "RPBE": 0.61, "optB86b-vdW": 0.52}, {"member": "TaC (Ta site)", "r²SCAN": -1.01, "PBEsol": -0.86, "RPBE": -0.84, "optB86b-vdW": -0.92}, {"member": "Ta₂AlC (Al site)", "r²SCAN": 0.74, "PBEsol": 0.78, "RPBE": 0.75, "optB86b-vdW": 0.78}, {"member": "Ta₂AlC (Ta site)", "r²SCAN": -0.5, "PBEsol": -0.43, "RPBE": -0.41, "optB86b-vdW": -0.46}, {"member": "Ta₂C (Ta site)", "r²SCAN": -0.09, "PBEsol": 0.05, "RPBE": 0.04, "optB86b-vdW": -0.01}, {"member": "WC (W site)", "note": "Its own record lists a doubt.", "r²SCAN": 0.74, "PBEsol": 0.8, "RPBE": 0.81, "optB86b-vdW": 0.68}, {"member": "W₂C (W site)", "r²SCAN": -1.56, "PBEsol": -1.37, "RPBE": -1.32, "optB86b-vdW": -1.41}]}, {"quantity": "the migration barrier of the guest and a vacancy as a pair, along the easiest direction, in eV"}, {"quantity": "the activation energy at a fixed concentration of vacancies, in eV", "methods_and_checks": [{"for": ["TiC (Ti site)", "Ti₂AlC (Al site)", "V₂AlC (Al site)", "ZrC (Zr site)", "NbC (Nb site)", "Mo₂C (Mo site)", "hexagonal MoC (Mo site)", "TaC (Ta site)", "Ta₂AlC (Al site)", "Ta₂C (Ta site)", "WC (W site)", "W₂C (W site)"], "about": "Calculated in the DFT code at 0 K, at r²SCAN's structures, which began from a learned potential's search. The other methods are single points. In compounds, activation energies were on average 51% off the measured ones, and 9 of 10 were too high. That misses our mark for the values."}, {"for": ["VC (V site)"], "about": "The other methods are single points. In compounds, activation energies were on average 51% off the measured ones, and 9 of 10 were too high. That misses our mark for the values."}], "members": [{"member": "TiC (Ti site)", "note": "Its own record lists a doubt.", "r²SCAN": 5.81, "PBEsol": 6.22, "RPBE": 5.7, "optB86b-vdW": 5.75}, {"member": "Ti₂AlC (Al site)", "note": "A host atom's hop limits the path, and atoms can take wrong sites well under its top. Cycles with two host atoms on wrong sites weren't tried, so the barrier is an upper bound. Its own record lists a doubt.", "r²SCAN": 1.03, "PBEsol": 0.97, "RPBE": 0.94, "optB86b-vdW": 0.93}, {"member": "VC (V site)"}, {"member": "V₂AlC (Al site)", "r²SCAN": 0.99, "PBEsol": 0.86, "RPBE": 0.85, "optB86b-vdW": 0.85}, {"member": "ZrC (Zr site)", "note": "Its own record lists a doubt.", "r²SCAN": 5.07, "optB86b-vdW": 4.86}, {"member": "NbC (Nb site)", "note": "Its own record lists a doubt.", "r²SCAN": 5.21, "PBEsol": 5.44, "RPBE": 5.04, "optB86b-vdW": 5.3}, {"member": "Mo₂C (Mo site)", "r²SCAN": 2.55, "PBEsol": 2.73, "RPBE": 2.56, "optB86b-vdW": 2.58}, {"member": "hexagonal MoC (Mo site)", "r²SCAN": 2.55, "PBEsol": 2.74, "RPBE": 2.51, "optB86b-vdW": 2.66}, {"member": "TaC (Ta site)", "r²SCAN": 5.57, "PBEsol": 5.76, "RPBE": 5.37, "optB86b-vdW": 5.58}, {"member": "Ta₂AlC (Al site)", "note": "Its own record lists a doubt.", "r²SCAN": 1.27, "PBEsol": 1.13, "RPBE": 1.12, "optB86b-vdW": 1.12}, {"member": "Ta₂C (Ta site)", "r²SCAN": 3.3, "PBEsol": 3.21, "RPBE": 3.15, "optB86b-vdW": 3.08}, {"member": "WC (W site)", "note": "Its own record lists a doubt.", "r²SCAN": 3.28, "PBEsol": 3.45, "RPBE": 3.21, "optB86b-vdW": 3.36}, {"member": "W₂C (W site)", "r²SCAN": 2.96, "PBEsol": 3.1, "RPBE": 2.95, "optB86b-vdW": 2.94}]}, {"quantity": "the binding energy of the lowest pair of the guest and a vacancy, positive where they attract, in eV"}]}